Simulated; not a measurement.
{"formula": "C16H6CoN10", "space_group": "P2_1/c", "property": "electric field gradients and quadrupole couplings", "method": {"name": "r²SCAN+rVV10", "program": "dft", "known_error": "In our tests on 74 crystals, none a known magnet or with a U, 83 quadrupole couplings lay typically 10% from the measured ones, but small ones can be far off, and in four salts with nearly degenerate d orbitals Fe's Mössbauer splittings were mostly 1.6 to 3 times too large."}, "notes": ["The gradients are for atoms at rest. Vzz is the tensor's principal value of largest size. A coupling is the size of eQVzz/h, for the isotope's tabulated quadrupole moment Q (Stone, IAEA, INDC(NDS)-0833, 2021). A site's number counts its element's sites in the structure's order.", "The gradients are those of the magnetic state, whose order, uneven filling of the orbitals or slight distortion can give a site a gradient or an asymmetry that the structure's symmetry forbids. Where it makes a site's atoms differ, the largest is given. An NQR line leaves out the hyperfine field of that order, which would split it.", "Our tests had no ²H, and no ¹⁴N in a molecule. Where water or a CH₃, NH₃ or NH₄ group turns, a measured coupling is an average, and can be far smaller.", "The remaining notes are on the crystal's structure and ground state.", "Without a U, the gap in r²SCAN+rVV10 of a compound with moments on an open d shell can be several times too narrow.", "r²SCAN+rVV10 can choose the wrong magnetic order, or give one to a crystal that really has none."], "values": {"sites": {"Co": {"Vzz_1e21_V_per_m2": 11.8, "asymmetry": 0.5, "Vzz_axis": "at 62° to its shortest bond (to N)", "isotope": "59Co", "quadrupole_coupling_size_MHz": 120, "highest_NQR_line_MHz": 25.0}, "C1": {"Vzz_1e21_V_per_m2": -3.25, "asymmetry": 0.06}, "C2": {"Vzz_1e21_V_per_m2": -4.52, "asymmetry": 0.17}, "C3": {"Vzz_1e21_V_per_m2": -1.03, "asymmetry": 0.31}, "C4": {"Vzz_1e21_V_per_m2": -3.46, "asymmetry": 0.12}, "C5": {"Vzz_1e21_V_per_m2": -2.74, "asymmetry": 0.04}, "C6": {"Vzz_1e21_V_per_m2": -2.8, "asymmetry": 0.02}, "C7": {"Vzz_1e21_V_per_m2": -4.13, "asymmetry": 0.09}, "C8": {"Vzz_1e21_V_per_m2": 2.24, "asymmetry": 0.13}, "N1": {"Vzz_1e21_V_per_m2": 5.58, "asymmetry": 0.69, "isotope": "14N", "quadrupole_coupling_size_MHz": 2.76, "highest_NQR_line_MHz": 2.54}, "N2": {"Vzz_1e21_V_per_m2": 5.95, "asymmetry": 0.68, "isotope": "14N", "quadrupole_coupling_size_MHz": 2.94, "highest_NQR_line_MHz": 2.71}, "N3": {"Vzz_1e21_V_per_m2": -8.93, "asymmetry": 0.07, "isotope": "14N", "quadrupole_coupling_size_MHz": 4.42, "highest_NQR_line_MHz": 3.39}, "N4": {"Vzz_1e21_V_per_m2": -5.54, "asymmetry": 0.04, "isotope": "14N", "quadrupole_coupling_size_MHz": 2.74, "highest_NQR_line_MHz": 2.08}, "N5": {"Vzz_1e21_V_per_m2": -8.92, "asymmetry": 0.05, "isotope": "14N", "quadrupole_coupling_size_MHz": 4.41, "highest_NQR_line_MHz": 3.36}, "H1": {"Vzz_1e21_V_per_m2": 2.75, "asymmetry": 0.04, "isotope": "2H", "quadrupole_coupling_size_MHz": 0.19, "highest_NQR_line_MHz": 0.145}, "H2": {"Vzz_1e21_V_per_m2": 2.81, "asymmetry": 0.05, "isotope": "2H", "quadrupole_coupling_size_MHz": 0.194, "highest_NQR_line_MHz": 0.148}, "H3": {"Vzz_1e21_V_per_m2": 2.71, "asymmetry": 0.03, "isotope": "2H", "quadrupole_coupling_size_MHz": 0.187, "highest_NQR_line_MHz": 0.142}}}, "structure": {"cell": {"a": 7.39, "b": 11.33, "c": 10.795, "beta": 115.68}, "sites": [["Co", "2a", 0, 0, 0], ["C", "4e", 0.0431, 0.2356, 0.4142], ["C", "4e", 0.0889, 0.1191, 0.4008], ["C", "4e", 0.1071, 0.0311, 0.512], ["C", "4e", 0.1324, 0.0852, 0.2939], ["C", "4e", 0.1888, 0.0899, 0.6464], ["C", "4e", 0.2454, 0.5637, 1.0186], ["C", "4e", 0.347, 0.6065, 0.4289], ["C", "4e", 0.4673, 0.6656, 0.3731], ["N", "4e", 0.0077, 0.1673, 0.9307], ["N", "4e", 0.1658, 0.0552, 0.2025], ["N", "4e", 0.2553, 0.1409, 0.749], ["N", "4e", 0.2505, 0.5582, 0.4727], ["N", "4e", 0.3552, 0.637, 1.0217], ["H", "4e", 0.3772, 0.7312, 0.2973], ["H", "4e", 0.4096, 0.2102, 0.0433], ["H", "4e", 0.4711, 0.1021, 0.1744]], "relaxed_in": "r²SCAN+rVV10", "starting_structure": "a measured one from the Crystallography Open Database"}, "ground_state": {"method": "r²SCAN+rVV10", "program": "dft", "energy_above_hull_meV_per_atom": 440, "magnetic_order": "antiferromagnetic"}, "notes_on_the_results": {"notes": ["By Löwdin's projections, Co's d orbitals hold 7.21 electrons, and dxy + dx²−y² − (dxz + dyz)/2 − dz² is +0.42, with z along the axis of Vzz. These counts move charge from anions to cations, so they compare only between sites with like neighbours, and to about 0.03 electron. A positive imbalance makes Vzz more positive, but uneven p orbitals, which aren't counted, often outweigh it.", "The remaining notes are on the crystal's structure and ground state.", "Its volume ends 12% smaller than in the measured structure from which it began. The calculation leaves out thermal and zero-point expansion."]}, "run_times": {"this_property": ["r²SCAN+rVV10 single point with electric field gradients (66 atoms, 48 k-points, spin-polarised): 3.3 min on 16 vCPUs (AMD EPYC).", "r²SCAN+rVV10 single point (66 atoms, 48 k-points, spin-polarised): 3.7 min on 16 vCPUs (AMD EPYC).", "Together these used 1.9 vCPU-hours."]}}